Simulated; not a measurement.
{"formula": "MnBC5O5Cl2", "space_group": "Fdd2", "property": "band gap", "method": {"name": "HSE06, without phonons or spin–orbit coupling, but for the values that name the coupling", "program": "dft", "known_error": "In our tests on crystals of molecules or rare-gas atoms, HSE06's gap was 2 to 4.6 eV narrower than our G₀W₀'s and 3.8 narrower than one measured band gap, though 0.3 above one edge of absorption."}, "structure": {"cell": {"a": 6.55, "b": 23.412, "c": 11.868}, "sites": [["Mn", "8a", 0, 0, 0], ["B", "8a", 0, 0, 0.1766], ["C", "8a", 0, 0, 0.8453], ["C", "16b", 0.0016, 0.2152, 0.2702], ["C", "16b", 0.1231, 0.071, 0.0064], ["O", "8a", 0, 0, 0.7492], ["O", "16b", 0.0549, 0.3652, 0.2621], ["O", "16b", 0.1004, 0.0572, 0.538], ["Cl", "16b", 0.0208, 0.4371, 0.7594]], "relaxed_in": "r²SCAN+U+rVV10 (U = 1.7 eV on Mn)", "starting_structure": "a measured one from the Crystallography Open Database"}, "values": {"band_gap_eV": 4.96, "gap_type": "direct", "valence_top_at": "Γ", "conduction_bottom_at": "Γ", "least_direct_gap_eV": 4.96, "band_gap_with_spin_orbit_eV": 4.95}, "ground_state": {"method": "r²SCAN+U+rVV10", "program": "dft", "energy_above_hull_meV_per_atom": 664, "band_gap_eV": 4.12, "magnetic_order": "none"}, "notes_on_the_results": {"notes": ["The gap with spin–orbit coupling is HSE06's, less the 0.01 eV that the coupling takes from the gap in r²SCAN on this structure.", "The remaining notes are on the crystal's structure and ground state.", "Its volume ends 6% smaller than in the measured structure from which it began. The calculation leaves out thermal and zero-point expansion."]}, "run_times": {"this_property": ["HSE06 single point with band energies (28 atoms, 12 k-points, bands at 3 k-points): 28 s on 16 vCPUs (AMD EPYC).", "r²SCAN single point (28 atoms, 20 k-points): 14 s on 4 vCPUs (AMD EPYC).", "r²SCAN single point (28 atoms, 96 k-points): 16 s on 16 vCPUs (AMD EPYC).", "r²SCAN single point with band energies (28 atoms, 20 k-points, bands at 33 k-points): 16 s on 16 vCPUs (AMD EPYC).", "r²SCAN single point with band energies (28 atoms, 20 k-points, bands at 12 k-points): 22 s on 4 vCPUs (AMD EPYC).", "r²SCAN+SOC single point with band energies (28 atoms, 20 k-points, with a search for the band edges over many further k-points): 1.9 min on 16 vCPUs (AMD EPYC).", "Together these used 49 vCPU-minutes.", "Of these, the runs added for a hybrid functional (methods run: HSE06) used 7.5 vCPU-minutes.", "Of these, the runs added for a study of the band edges with spin–orbit coupling (methods run: r²SCAN, r²SCAN+SOC) used 41 vCPU-minutes.", "A calculation may also rest on runs that weren't added for it."]}}